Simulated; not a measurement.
{"formula": "ScNiIrZn", "space_group": "Pmmm", "property": "plasma frequency and Fermi velocity", "method": {"name": "r²SCAN", "program": "The DFT code and BoltzTraP2 26.3.1", "known_error": "In our tests on 28 metals, its plasma frequencies missed the measured ones by 13% in the median and were mostly too high, most of all in the magnets Fe and FeSn, at 1.7 and 2.6 times the measured."}, "notes": ["BoltzTraP2 interpolated the bands from 567 irreducible k-points. The sums over the Fermi surface are at 300 K, without spin–orbit coupling. The plasma frequency is Drude's, unscreened. All electrons are taken to have one mean free path λ, which isn't calculated. Correlations that make electrons heavier are left out."], "structure": {"cell": {"a": 3.484, "b": 4.024, "c": 4.039}, "sites": [["Sc", "1a", 0, 0, 0], ["Ni", "1d", 0.5, 0, 0.5], ["Ir", "1f", 0.5, 0.5, 0], ["Zn", "1g", 0, 0.5, 0.5]], "relaxed_in": "r²SCAN", "starting_structure": "a calculated one from the Alexandria database"}, "values": {"plasma_frequency_eV": 3.42, "rms_fermi_velocity_1e5_m_per_s": 5.88, "resistivity_times_mean_free_path_1e-16_ohm_m2": 26.1, "lowest_plasma_frequency_eV": 3.09, "highest_plasma_frequency_eV": 3.84, "resistivity_times_mean_free_path_along_best_axis_1e-16_ohm_m2": 20.8, "resistivity_times_mean_free_path_along_worst_axis_1e-16_ohm_m2": 34.3}, "ground_state": {"method": "r²SCAN", "program": "dft", "energy_above_hull_meV_per_atom": 101, "magnetic_order": "none"}, "notes_on_the_results": {"notes": ["The plasma frequency is 3.84 eV along a, 3.29 along b and 3.09 along c, with a root mean square of 3.42. On their own k-mesh, these sums have 0.18 states per eV and atom at the Fermi level.", "The resistivity times λ is 20.8 × 10⁻¹⁶ Ω m² along a, 26.6 along b and 34.3 along c, with a harmonic mean of 26.1."]}, "run_times": {"this_property": ["r²SCAN single point with band energies, 3 runs (4 atoms, 784 k-points): from 7 s (bands at 225 k-points) to 9 s (bands at 567 k-points) on 4 vCPUs (AMD EPYC), summing to 23 s.", "BoltzTraP2, band interpolation and Boltzmann transport, 2 runs (4 atoms, 4 bands): 8 s (225 irreducible k-points) and 9 s (567 irreducible k-points) on 4 vCPUs (Intel Xeon).", "Together these used 2.7 vCPU-minutes."]}}